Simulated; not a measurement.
{"formula": "ZnCN2", "space_group": "I-42d", "property": "point defect", "of": {"defect": "Si on N's site"}, "method": {"name": "HSE06 supercell at one k-point, with the atoms relaxed from where r²SCAN left them after a search in PBEsol, and corrected for its size, with r²SCAN's changes of energy in a larger supercell of 160 atoms", "program": "VASP 6.6.1, with our DFT code for the band gap and the permittivities, and pydefect 0.10.1 for the correction", "known_error": "Only two deep acceptors' levels were checked, which were 0.06 and 0.13 eV deeper than measured; it binds localised holes less deeply than our study in r²SCAN, by up to 2 eV in the widest gaps; those tests had no larger supercell and no relaxation in the hybrid."}, "notes": ["Charges from +3 to −1 were calculated, in a supercell of 64 atoms whose images lie 10.3 Å apart. There, at one mean-value k-point, away from Γ, VASP relaxed 16 defect structures with PBEsol, and then, with r²SCAN, the best at each charge that the defect held. A relaxation stops, often at its first step in the second functional, once it is predicted to gain under 4 meV more in the first or 8 meV in the second, and that gain is counted. One that runs out of steps may have up to 50 meV left. The size correction (after Kumagai and Oba) uses a static permittivity of 5.7 to 8.7 by axis.", "The remaining notes are on the crystal's structure and ground state.", "The gap in r²SCAN is typically 20 to 30% too narrow, by our tests."], "caution": "Some of these results are doubtful; see the notes after them.", "values": {"host_band_gap_eV": 4.92, "stable_charges": [3, 1, 0, -1], "further_charges_may_be_stable": true, "transition_levels": [{"charges": "+3/+1", "above_valence_band_eV": 1.62, "below_conduction_band_eV": 3.3}, {"charges": "+1/0", "above_valence_band_eV": 2.27, "below_conduction_band_eV": 2.65}, {"charges": "0/-1", "above_valence_band_eV": 2.85, "below_conduction_band_eV": 2.07}], "capture_of_a_carrier": {"charge_before": 0, "captures": "electron", "zero_phonon_line_eV": 2.07, "relaxation_energy_eV": 0.91, "mean_phonon_energy_meV": 90, "huang_rhys_factor": null, "classical_barrier_to_nonradiative_capture_eV": 0.37, "emission_peak_if_radiative_eV": 1.16, "emission_width_at_300_K_eV": 0.69}}, "structure": {"cell": {"a": 8.786, "c": 5.411}, "sites": [["Zn", "8d", 0.0464, 0.25, 0.125], ["C", "8d", 0.5685, 0.25, 0.125], ["N", "16e", 0.0723, 0.6912, 0.4202]], "relaxed_in": "r²SCAN", "starting_structure": "a measured one from the Crystallography Open Database"}, "ground_state": {"method": "r²SCAN", "program": "our DFT code", "energy_above_hull_meV_per_atom": 0, "magnetic_order": "none"}, "notes_on_the_results": {"notes": ["VASP then relaxed the perfect cell and six of the defect's structures in HSE06, on the same lattice. The perfect cell's atoms moved by up to 0.01 Å, which gained 0.06 eV, and the defect's structures were given the same moves beforehand. The valence-band top is the perfect cell's highest level, moved by r²SCAN's step from its k-point to the true top. The gap of 4.92 eV is HSE06's by our DFT code on r²SCAN's structure, plus the 0.02 eV by which relaxing widened it at the cell's k-point.", "With r²SCAN, VASP also relaxed the states that are stable or nearly so in a larger supercell, of 160 atoms whose images lie 13.6 Å apart, and corrected them likewise. That changed their energies by +0.33 eV at +3, +0.21 eV at +2, +0.01 eV at +1, −0.12 eV at 0 and +0.01 eV at −1. HSE06 wasn't run in that cell, and its energies at those charges are given the same changes. A still larger cell might move a level by up to as much again, either way.", "As the Fermi level rises through the gap, the defect's charge goes from +3 to +1, then 0, then −1. (+3/+1) lies 1.62 eV above the valence-band top and 3.30 eV below the conduction-band bottom. It takes more than one electron at once (negative U), and there the charge +2 lies 0.24 eV higher. (+1/0) lies 2.27 eV above the valence-band top and 2.65 eV below the conduction-band bottom. (0/−1) lies 2.85 eV above the valence-band top and 2.07 eV below the conduction-band bottom.", "Counting from the valence-band top, the study from r²SCAN's energies, in HSE06's gap of 4.90 eV on r²SCAN's structure, has (+3/+1) at 1.46 eV; (+1/0) unsettled at 1.87 eV; (0/−1) at 2.96 eV. That study's energy at a charge of 0 isn't plain r²SCAN's, whose self-interaction tends to spread a carrier. The trapped hole's energy is taken from its orbital, as calculated in the same structure without that carrier.", "At a charge of −1, it has 1 C at 1.74 Å and 2 Zn at 2.28 to 2.32 Å, where N had 1 C at 1.22 Å and 2 Zn at 1.98 to 2.03 Å, and lies 0.8 Å off the site. At a charge of 0, with one unpaired electron and 66% of the atoms' spin on one Si and one N, it has 1 C at 1.75 Å and 2 Zn at 2.30 to 2.33 Å, where N had 1 C at 1.22 Å and 2 Zn at 1.98 to 2.03 Å, and lies 0.3 Å off the site. At a charge of +1, it has 1 C at 1.83 Å, 1 N at 1.85 Å and 2 Zn at 2.34 Å, where N had 1 C at 1.22 Å and 2 Zn at 1.98 to 2.03 Å, and lies 0.9 Å off the site, and one N atom has moved 0.8 Å towards the defect's site. At a charge of +3, it has 2 N at 1.77 to 1.80 Å and 1 C at 1.92 Å, where N had 1 C at 1.22 Å, and lies 1.4 Å off the site, and 2 Zn atoms have moved 1.1 to 1.4 Å off their sites.", "The defect's own relaxation in HSE06 gained 0.02 eV at +3, 0.04 eV at +2, 0.02 eV at +1, 0.02 eV at 0 and 0.01 eV at −1. With self-interaction taken out, the study in r²SCAN traps a hole 2.96 eV from the valence-band top, at a charge of 0. Methods can differ by half an eV or more on such a carrier, even on one structure.", "At a charge of 0 the defect can capture an electron from the conduction-band bottom, which frees 2.07 eV. The atoms then move, by 5.4 amu^½ Å in mass-weighted distance, and give 0.91 eV to phonons, so the emission peaks at 1.16 eV. Of that relaxation, 0.35 eV is the correction for the cell's size, mostly for the ions' polarisation beyond it. The motion and its forces are only those within the cell. By the forces that set off that motion, the phonons' mean energy is 90 meV, and so the Huang–Rhys factor is 10. That makes the band 0.67 eV wide at half its height in the cold, and 0.69 eV at 300 K. The two states' parabolas cross 0.37 eV up, which is the classical barrier to capture without light. Any error in HSE06's gap passes into these energies. Stiff modes rule the phonons' mean energy, and far softer ones the atoms' motion, so that Huang–Rhys factor can't be trusted. In our one test, HSE06 put the emission of C in GaN 0.6 eV too low.", "No charge more positive than +3 was calculated, though it may reach one, so a level may be missing. Only the nearest neighbours are listed, so longer bonds may be left out.", "HSE06 often makes so wide a gap too narrow, by a few tenths of an eV or, in the widest, by over 2 eV, so levels may lie further from one edge or both than is given, and one just inside the true gap may be missed.", "The remaining notes are on the crystal's structure and ground state.", "Learned potentials relaxed some other structures of this formula and put them higher, and DFT didn't calculate them, so one may still be lower."]}, "run_times": {"this_property": ["Our DFT code, r²SCAN single point (16 atoms, 45 k-points): 4 s on 4 vCPUs (AMD EPYC).", "Our DFT code, HSE06 single point with band energies (16 atoms, 45 k-points, bands at 4 k-points): 52 s on 16 vCPUs (AMD EPYC).", "Our DFT code, r²SCAN single point with band energies (16 atoms, 6×6×6 k-mesh, bands at 4 k-points): 13 s on 4 vCPUs (AMD EPYC).", "Our DFT code, r²SCAN DFPT Γ-point phonons, permittivity and Born charges with their ground state (16 atoms, 45 k-points, further k-points of its own for the field's response): 22 s on 16 vCPUs (AMD EPYC).", "pydefect, finite-size charge corrections, 34 runs: 2 to 4 s each on 4 vCPUs, summing to 82 s.", "Its runs, timed or not, include those on the perfect crystal, and the semilocal search for the defect's structures."]}}